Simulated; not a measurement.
{"formula": "Ba2ScTcO6", "space_group": "C2/m", "property": "band gap", "method": {"name": "HSE06, without phonons or spin–orbit coupling", "program": "dft", "known_error": "In our tests HSE06 left no gap in two magnets that are measured to have one of about 1 eV or more."}, "notes": ["The calculation keeps the crystal's symmetry, so it could miss a gap that needs orbitals or charges to order, or atoms to pair.", "Spin–orbit coupling, which is left out, can open a gap in a partly filled 4d or 5d shell.", "The remaining notes are on the crystal's structure and ground state.", "Without a U, r²SCAN can turn an insulating oxide or halide with moments into a metal.", "r²SCAN can give a metal moments that are too large, or that the real one lacks, and can choose the wrong order."], "caution": "The crystal's structure or ground state is in some doubt; see the notes after the results.", "values": {"band_gap_eV": 0.0}, "structure": {"cell": {"a": 10.145, "b": 5.848, "c": 10.19, "beta": 108.88}, "sites": [["Ba", "4i", 0.1291, 0, 0.387], ["Ba", "4i", 0.2822, 0, 0.8527], ["Sc", "4i", 0.405, 0, 0.2158], ["Tc", "2a", 0, 0, 0], ["Tc", "2d", 0, 0.5, 0.5], ["O", "4i", 0.2038, 0, 0.1082], ["O", "4i", 0.3855, 0, 0.6168], ["O", "8j", 0.0318, 0.2389, 0.8774], ["O", "8j", 0.1176, 0.2708, 0.6228]], "relaxed_in": "r²SCAN", "starting_structure": "a calculated one from the Alexandria database"}, "ground_state": {"method": "r²SCAN", "program": "dft", "energy_above_hull_meV_per_atom": 20, "band_gap_eV": 0.0, "magnetic_order": "antiferromagnetic", "kind_of_order_is_decided_in_this_method": false}, "notes_on_the_results": {"notes": ["The bands touch, cross or nearly do, so any gap is under 0.05 eV.", "The band edges aren't followed once the gap has closed, so how far the bands overlap or have crossed is unknown.", "The remaining notes are on the crystal's structure and ground state.", "The crystal's relaxation began in space group R-3m with 20 atoms in the primitive cell, and didn't keep that symmetry.", "The magnetic order is undecided, since the lowest states are too close to rank with confidence.", "Against the structure on which the magnetic orders were first compared, the lowest one's relaxation shifts atoms by up to 0.12 Å."]}, "run_times": {"this_property": ["HSE06 single point with band energies, 4 runs (40 atoms, 45 k-points, spin-polarised): from 3.2 min (bands at 11 k-points) to 5.5 min (bands at 21 k-points) on 32 vCPUs (Intel Xeon), summing to 18 min.", "PBEsol+U single point, 6 runs (40 atoms, 9 k-points, spin-polarised): 19 to 33 s each on 4 vCPUs (Intel Xeon), summing to 2.6 min.", "PBEsol+U search for the lowest filling of the orbitals (40 atoms, 9 k-points, spin-polarised, light settings): 4.8 min on 4 vCPUs (Intel Xeon).", "Together these used 9.9 vCPU-hours."]}}